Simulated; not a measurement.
{"formula": "Y2RhZn", "space_group": "Amm2", "property": "relaxed structure and formation energy", "method": {"name": "r²SCAN", "program": "dft", "known_error": "On alloys and other crystals with few anions or none in our tests, it missed measured formation enthalpies by 0.05 eV per atom and volumes by 1.5% on average. Its competing phases and elements may have used any of our builds. Put on one zero, their energies agreed within 0.13 meV per atom in nine of ten, but about one magnetic run in fifty ended in another state."}, "notes": ["A learned potential took the relaxation's first steps, and DFT finished it. No distortion of lower symmetry was looked for, except any that an order of spins or orbitals brings, so the crystal may be unstable against one.", "The hull is built from a list of measured and predicted phases of these elements, in the same method. Most of those were relaxed by a learned potential and then loosely by DFT, which in a few left the potential's cell as it was.", "In our tests the cohesive energies of 22 transition metals missed by 0.4 eV per atom on average, and a compound carries its elements' errors in proportion.", "The states at the Fermi level are averaged over about 0.1 eV.", "A label such as Y1 counts that element's sites, in the structure's order.", "The formation energy is relative to hcp Y (ferromagnetic in r²SCAN, unlike the real metal; the moments lower that metal by about 40 meV per Y atom), fcc Rh and hcp Zn."], "caution": "Some of these results are doubtful; see the notes after them.", "values": {"formation_energy_eV_per_atom": -0.623, "energy_above_hull_meV_per_atom": 26, "cohesive_energy_eV_per_atom": 4.41, "band_gap_eV": 0.0, "states_at_fermi_level_per_eV_per_atom": 0.71, "unenhanced_sommerfeld_coefficient_mJ_per_K2_per_mol_of_atoms": 1.67, "density_g_per_cm3": 6.45, "volume_Å3_per_atom": 22.26, "magnetic_order": "none", "dimensions_of_bonding": 3, "is_polar": true, "nearest_neighbours_Å": {"Rh–Zn": 2.65, "Y–Zn": 2.95, "Y–Rh": 2.97}, "neighbours": {"Y1": "3 Rh (2 at 2.97 and 1 at 3.06 Å), 4 Zn at 2.99 Å and 6 Y (2 at 3.67 and 4 at 3.74 Å)", "Y2": "3 Zn (2 at 2.95 and 1 at 3.08 Å), 4 Rh at 2.99 Å and 6 Y (2 at 3.67 and 4 at 3.74 Å)", "Rh": "2 Zn at 2.65 Å (110° apart) and 7 Y (2 at 2.97, 4 at 2.99 and 1 at 3.06 Å)", "Zn": "2 Rh at 2.65 Å (110° apart) and 7 Y (2 at 2.95, 4 at 2.99 and 1 at 3.08 Å)"}, "shortest_distances_of_other_pairs_Å": {"Rh–Rh": 3.87, "Zn–Zn": 3.87}, "lowest_mixture_of_other_formulas": [{"formula": "Y5Rh3", "space_group": "P4/ncc", "share_of_atoms": 0.545, "formation_energy_eV_per_atom": -0.737, "structure_is_by_analogy": true}, {"formula": "YZn2", "space_group": "Imma", "share_of_atoms": 0.341, "formation_energy_eV_per_atom": -0.453, "structure_is_by_analogy": true}, {"formula": "Y2Rh2Zn", "space_group": "Immm", "share_of_atoms": 0.114, "formation_energy_eV_per_atom": -0.816, "structure_is_from": "OQMD"}], "energy_above_that_mixture_meV_per_atom": 26}, "structure": {"cell": {"a": 4.332, "b": 3.866, "c": 10.635}, "sites": [["Y", "2a", 0, 0, 0], ["Y", "2b", 0.5, 0, 0.2788], ["Rh", "2a", 0, 0, 0.7124], ["Zn", "2b", 0.5, 0, 0.5688]], "relaxed_in": "r²SCAN", "before_relaxation": {"source": "a calculated one from the Alexandria database", "space_group": "Amm2", "cell": {"a": 4.379, "b": 3.866, "c": 10.643}, "sites": [["Y", "2a", 0, 0, 0], ["Y", "2b", 0.5, 0, 0.2799], ["Rh", "2a", 0, 0, 0.715], ["Zn", "2b", 0.5, 0, 0.5679]]}}, "notes_on_the_results": {"notes": ["Another structure of this formula, one from Alexandria in space group P2_1/m, lies 17 meV per atom below the crystal. That structure has a formation energy of −0.640 eV per atom and 22.2 Å³ per atom, and is listed with 8 atoms in its primitive cell. On its own mesh of k-points, that structure's gap is zero in r²SCAN.", "No lower state came from starting with parallel or opposed spins."]}, "run_times": {"relaxation_and_ground_state": ["The learned potential PET-MAD, first guess at the structure, which DFT may not use (4 atoms): 19 s on 4 vCPUs (AMD EPYC).", "r²SCAN single point, 11 runs: from 8 s (4 atoms, 420 k-points, spin-polarised, light settings) to 80 s (8 atoms, 192 k-points, spin-polarised, light settings) on 4 vCPUs, summing to 5.0 min.", "r²SCAN relaxation (4 atoms, 420 k-points, 6 steps): 27 s on 4 vCPUs (Intel Xeon).", "r²SCAN relaxation (4 atoms, 2,352 k-points, 6 steps): 17 s on 16 vCPUs (AMD EPYC).", "r²SCAN single point with band energies (4 atoms, 480 k-points, bands at 418 k-points): 31 s on 4 vCPUs (Intel Xeon).", "Together these used 30 vCPU-minutes."]}}